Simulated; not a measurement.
{"formula": "K3RuO4F", "space_group": "I4/mcm", "property": "magnetic ordering temperature, exchange couplings and magnons", "method": {"name": "r²SCAN fit to collinear orders' energies, with a classical Monte Carlo", "program": "The DFT code and UppASD 6.0.2", "known_error": "On insulators in our tests, it came within a quarter of the measured ordering temperature for 8 of 17, and was mostly too high."}, "notes": ["The couplings are from the energies of collinear orders, with the relaxed crystal held. 12 runs were made, in cells of up to 36 atoms. The k-meshes have 16 to 32 points.", "The magnons are from linear spin-wave theory without anisotropy.", "The Curie–Weiss temperature is much rougher than an ordering temperature, and can have the wrong sign where couplings compete.", "A coupling's neighbours are the number of such pairs that an atom of its first site has, on average.", "With the same couplings, quantum spins S would have mean-field and Curie–Weiss temperatures (S + 1)/S times as large as these classical ones.", "The remaining notes are on the crystal's structure and ground state.", "r²SCAN can choose the wrong magnetic order, or give one to a crystal that really has none."], "caution": "The crystal's structure or ground state is in some doubt; see the notes after the results.", "structure": {"cell": {"a": 7.222, "c": 11.99}, "sites": [["K", "4a", 0, 0, 0.25], ["K", "8h", 0.1827, 0.6827, 0], ["Ru", "4b", 0, 0.5, 0.25], ["O", "16l", 0.1379, 0.6379, 0.3394], ["F", "4c", 0, 0, 0]], "relaxed_in": "r²SCAN", "starting_structure": "a calculated one from the Open Quantum Materials Database"}, "values": {"neel_temperature_K": 8.9, "mean_field_temperature_K": 13, "curie_weiss_temperature_K": -13, "model_keeps_the_order": true, "magnon_bandwidth_meV": 3.5, "fastest_magnon_speed_km_per_s": 2.3, "slowest_magnon_speed_km_per_s": 1.2, "mean_spins_with_what_they_induce_μB": {"Ru": 2.0}, "chief_couplings": [{"pair": "Ru–Ru", "distance_Å": 5.11, "neighbours": 4, "spins": "opposed", "J_meV": -0.37}, {"pair": "Ru–Ru", "distance_Å": 6.0, "neighbours": 2, "spins": "opposed", "J_meV": -0.89}, {"pair": "Ru–Ru", "distance_Å": 7.22, "neighbours": 4, "spins": "parallel", "J_meV": -0.02}, {"pair": "Ru–Ru", "distance_Å": 7.88, "neighbours": 8, "spins": "parallel", "J_meV": 0.01}, {"pair": "Ru–Ru", "distance_Å": 9.39, "neighbours": 8, "spins": "opposed", "J_meV": 0.0}]}, "ground_state": {"method": "r²SCAN", "program": "dft", "energy_above_hull_meV_per_atom": 29, "magnetic_order": "antiferromagnetic"}, "notes_on_the_results": {"notes": ["They are fitted to E = −Σ J e·e over pairs of unit vectors, so a positive J favours parallel spins. There are 5 couplings, out to 9.4 Å, which take in those of longer bonds. The fit misses the energies by 0.01 meV per spin, where those energies span 3.3 meV per spin.", "All of one atom's couplings add up to: Ru +3.33 meV. In such a sum each counts as positive where it favours this order. In the model, parallel spins lie 3.3 meV per spin above this order, with the structure held.", "In the model this order is stable against every small turn, so no spiral, canting or other order lies lower.", "The remaining notes are on the crystal's structure and ground state.", "Without a U, the gap in r²SCAN of a compound with moments on an open d shell can be several times too narrow.", "The ground state leaves out spin–orbit coupling, which is strong on Ru, and can change or remove the moments, and with them the order and any gap."]}, "run_times": {"this_property": ["r²SCAN single point, 10 runs (spin-polarised): from 13 s (18 atoms, 32 k-points) to 77 s (36 atoms, 16 k-points) on 4 vCPUs (Intel Xeon), summing to 5.7 min.", "r²SCAN single point, 2 runs (36 atoms, 25 k-points, spin-polarised): 13 to 14 s each on 16 vCPUs (Intel Xeon).", "UppASD, classical Heisenberg Monte Carlo temperature scan with the model's ground state and spin waves (2 spins and 26 couplings per cell, supercells of some thousands of spins): 17 s on 16 vCPUs (AMD EPYC).", "Together these used 35 vCPU-minutes."]}}